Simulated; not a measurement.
{"material": "amorphous SiO₂/largely crystalline HfO₂ with an oxide layer of La, at 3.6×10¹⁴ cations/cm²", "family": "thinner and thicker dipole layers between amorphous silica and largely crystalline hafnia", "design": {"dopant": "La", "codopant": null, "share": 50, "cations": 4}, "added_cations_1e14_per_cm2": {"La": 3.63}, "method": "Learned potentials made this structure. NEP89 quenched the two films, and PET-MAD relaxed them, and then, with every mass set to 25 u, melted the middle of the stack at 5000 K, held it at 3200 K for 4.5 ps, cooled it to 1400 K in 9 ps and then to 100 K, and relaxed it. r²SCAN at 500 eV (PAW, Γ point, dipole correction) then relaxed it for up to 12 steps, towards 0.12 eV/Å. Atoms tagged 0 stayed where the potentials put them, and those tagged 2 moved as one body. The undoped stacks' and crystalline oxides' values were calculated beforehand in the DFT code, with the same PAW files. A threshold shift is the vacuum step of a blank, which is the same stack with a layer of HfO₂, less this stack's. The blank's layer has as many cations as this one. What HSE06 adds to the blank is taken from a blank with eight. No cell was tested for whether bonds still join the silica to the hafnia.", "check_against_measurements": "At this dose the method failed its check. With La, Al and Y, mean shifts from the blank were 0.165 V off, where predicting no shift gives 0.166, though the three came out in the measured order. From the stack with no layer, which wasn't the check's zero, they were 0.05 V off. The measured values were interpolated or scaled from other doses, and the other elements and quantities are unchecked at this one. Measured with La alone, in other stacks: −55 mV for each 10¹⁴/cm² (Suarez-Segovia et al., IEEE Electron Device Letters), and −0.35 V from a cap of unknown dose (Sato et al., VLSI Symposium 2008).", "limits": "There is no silicon channel, gate metal or fixed charge, and the layer was put at the interface by hand. The potentials have no explicit long-range electrostatics. PET-MAD's energies favour large dipoles more than r²SCAN's do, so it probably exaggerates differences between layers. The slab's free faces can set its gap. The melt's height is fixed by an assumed volume for each oxide, which the added thickness mostly repeats.", "note": "This is one small glass. Its step scatters from glass to glass by 0.6 to 1.2 V, depending on the layer, so only the mean of many is a prediction. A state's shares are as the DFT code divides it among the atoms, and another division would give other shares.", "zero_of_the_shifts": "The blank only adds HfO₂ to HfO₂, which should shift nothing, yet its vacuum step lies 0.21 ± 0.05 V from that of the stack with no layer, for an unknown cause. So the zero of these shifts is unsure by about that much, and those from the blank were mostly more negative than the measured ones.", "threshold_shift_of_all_cells_V": {"mean": -0.358, "standard_error": 0.069, "cells": 128, "mean_from_the_stack_with_no_layer": -0.145}, "r2SCAN": {"vacuum_step_hafnia_less_silica_eV": -0.703, "slab_gap_eV": 4.142, "highest_filled_state_shares": {"O": 0.93, "Si": 0.0, "Hf": 0.03, "La": 0.04}, "lowest_empty_state_shares": {"O": 0.38, "Si": 0.0, "Hf": 0.62, "La": 0.0}, "threshold_shift_V": -0.568, "largest_force_left_eV_per_angstrom": 0.089, "dopants": {"La": {"effective_coordination_number": 4.44, "oxygen_bond_angstrom": 2.357, "share_of_its_oxygens_on_Si": 0.6, "share_of_its_oxygens_on_Hf": 0.47}}, "Si_O_Si_bridges": 39, "oxygens_on_one_Si": 17, "O_O_bonds": 0}, "structure_from_the_learned_potentials": {"cell_angstrom": [10.5, 10.5, 28.0], "elements": "O O Si Si O O O O O Si O O O Si Si Si O O Si O Si O O Si O Si O Si O O O O O O O Si Si O Si O Si Si Si O O O Si Si O Si O O O O Si O O Si O O O O O O Si O O O O O Si O Hf O O O O Hf Hf Hf O O O O O Hf O Hf O Hf O O O O Hf Hf O O Hf O O O Hf Hf Hf O O O O Hf O O Hf O O Hf Hf O O O O O O O O Hf O Hf O O O O Hf O O O Hf Hf O Hf O O Hf O O O O O O La O La La La", "tags": "0101110001010011111010110011101101100000001000010100000110111011010100112212122211112121211122221212111212221122211211221221111211121221222112121111111111", "positions_angstrom": [[4.548, 9.423, 6.274], [9.867, 3.336, 9.417], [1.286, 8.733, 8.883], [0.153, 1.961, 9.82], [4.193, 0.095, 14.341], [3.5, 0.318, 10.187], [8.358, 1.677, 8.444], [8.595, 7.397, 7.737], [8.01, 4.345, 7.549], [4.623, 6.146, 10.27], [7.079, 8.586, 5.784], [1.358, 1.753, 10.936], [4.397, 6.359, 8.661], [4.321, 5.8, 7.164], [5.753, 7.93, 12.309], [3.319, 9.459, 13.594], [9.119, 8.776, 9.998], [6.915, 9.0, 12.38], [3.585, 3.83, 16.615], [0.946, 1.65, 8.426], [9.34, 7.324, 9.187], [2.76, 8.645, 8.195], [5.918, 1.284, 9.679], [8.898, 3.654, 14.105], [8.089, 6.135, 5.558], [7.242, 4.876, 6.204], [4.253, 8.453, 12.728], [4.326, 1.666, 9.735], [2.335, 10.317, 12.569], [6.336, 0.711, 5.302], [3.213, 6.181, 11.036], [5.486, 4.788, 10.627], [6.229, 2.314, 7.341], [6.204, 6.676, 13.298], [7.566, 4.118, 15.083], [0.662, 1.818, 6.815], [0.393, 9.435, 6.208], [3.767, 2.085, 8.276], [6.037, 2.273, 5.744], [2.039, 2.406, 6.239], [8.977, 3.139, 8.013], [6.831, 1.205, 8.342], [2.176, 0.356, 11.082], [0.237, 0.528, 5.909], [6.647, 10.227, 7.721], [4.456, 2.57, 5.603], [3.451, 2.866, 6.858], [9.875, 9.824, 10.932], [1.895, 8.942, 5.766], [5.168, 3.625, 11.747], [9.952, 2.892, 6.73], [6.951, 3.549, 5.232], [3.434, 4.455, 7.14], [9.718, 8.455, 5.615], [8.378, 7.651, 6.15], [4.052, 2.715, 10.92], [8.907, 2.064, 13.987], [3.227, 8.516, 6.621], [9.61, 0.846, 10.444], [4.517, 4.394, 13.057], [2.406, 8.463, 14.47], [3.613, 6.975, 6.294], [8.63, 2.31, 17.679], [5.586, 7.364, 10.792], [6.135, 9.835, 6.223], [8.827, 6.204, 10.15], [0.512, 7.299, 9.059], [5.029, 3.698, 15.885], [0.296, 9.447, 7.821], [5.799, 5.492, 6.598], [0.842, 3.886, 16.025], [1.135, 9.639, 10.339], [1.418, 0.222, 21.238], [5.253, 8.977, 20.759], [9.335, 7.479, 18.361], [0.05, 0.226, 22.711], [8.589, 5.101, 17.752], [9.255, 1.972, 22.339], [1.418, 7.223, 21.237], [9.255, 8.971, 22.341], [3.527, 2.736, 17.798], [8.717, 4.518, 12.785], [6.309, 2.65, 12.265], [9.724, 9.669, 12.485], [5.298, 7.226, 22.717], [5.54, 5.228, 14.583], [8.11, 0.222, 22.767], [5.135, 5.7, 18.644], [2.53, 1.972, 20.955], [10.471, 5.645, 18.618], [6.49, 0.237, 19.18], [9.282, 0.176, 18.99], [0.051, 7.225, 22.712], [8.11, 3.723, 22.765], [4.003, 8.971, 22.342], [6.667, 7.223, 21.243], [3.879, 6.231, 15.009], [0.003, 5.478, 20.754], [5.317, 10.429, 15.941], [7.778, 1.973, 20.955], [4.618, 8.585, 16.362], [0.835, 5.304, 16.852], [7.866, 7.098, 17.083], [1.418, 3.723, 21.238], [5.324, 8.937, 18.624], [8.11, 7.222, 22.768], [5.299, 0.224, 22.716], [7.779, 5.474, 20.954], [2.408, 3.803, 15.487], [7.287, 3.691, 17.069], [7.781, 8.972, 20.955], [5.299, 3.724, 22.717], [4.002, 5.472, 22.343], [0.757, 3.757, 19.175], [6.078, 3.758, 18.849], [4.003, 1.971, 22.344], [8.041, 0.299, 17.465], [6.484, 7.162, 19.101], [0.004, 8.977, 20.755], [5.252, 5.477, 20.76], [6.225, 1.65, 17.022], [0.05, 3.724, 22.71], [2.858, 3.723, 22.765], [8.646, 7.302, 15.345], [0.623, 2.51, 16.81], [0.062, 1.884, 18.615], [3.538, 5.279, 17.423], [6.668, 0.222, 21.244], [10.334, 4.109, 14.786], [6.23, 5.777, 16.838], [0.338, 6.975, 13.198], [2.858, 0.222, 22.766], [3.089, 7.353, 16.605], [0.003, 1.977, 20.753], [2.532, 8.973, 20.951], [4.299, 0.056, 17.893], [9.254, 5.472, 22.34], [6.666, 3.723, 21.243], [5.252, 1.978, 20.759], [5.033, 1.77, 18.656], [3.959, 7.414, 18.545], [2.857, 7.222, 22.765], [0.213, 9.053, 18.469], [2.53, 5.473, 20.953], [1.414, 8.392, 16.88], [7.099, 0.046, 15.197], [6.906, 9.018, 17.334], [1.176, 7.197, 19.175], [1.297, 0.282, 19.051], [8.68, 6.666, 12.383], [9.639, 9.794, 16.732], [10.45, 8.716, 14.796], [2.383, 6.126, 13.105], [7.434, 0.768, 12.955]]}, "structure_after_r2SCAN": {"cell_angstrom": [10.5, 10.5, 28.0], "elements": "O O Si Si O O O O O Si O O O Si Si Si O O Si O Si O O Si O Si O Si O O O O O O O Si Si O Si O Si Si Si O O O Si Si O Si O O O O Si O O Si O O O O O O Si O O O O O Si O Hf O O O O Hf Hf Hf O O O O O Hf O Hf O Hf O O O O Hf Hf O O Hf O O O Hf Hf Hf O O O O Hf O O Hf O O Hf Hf O O O O O O O O Hf O Hf O O O O Hf O O O Hf Hf O Hf O O Hf O O O O O O La O La La La", "tags": "0101110001010011111010110011101101100000001000010100000110111011010100112212122211112121211122221212111212221122211211221221111211121221222112121111111111", "positions_angstrom": [[4.548, 9.423, 6.274], [9.875, 3.37, 9.397], [1.286, 8.733, 8.883], [0.164, 2.01, 9.808], [4.284, 0.348, 14.172], [3.503, 0.376, 10.2], [8.358, 1.677, 8.444], [8.595, 7.397, 7.737], [8.01, 4.345, 7.549], [4.643, 6.215, 10.261], [7.079, 8.586, 5.784], [1.363, 1.827, 10.92], [4.397, 6.359, 8.661], [4.321, 5.8, 7.164], [5.823, 8.129, 12.127], [3.44, 9.643, 13.496], [9.149, 8.839, 9.929], [7.032, 9.154, 12.129], [3.671, 4.096, 16.45], [0.946, 1.65, 8.426], [9.336, 7.344, 9.187], [2.76, 8.645, 8.195], [5.924, 1.288, 9.675], [9.008, 3.861, 13.915], [8.089, 6.135, 5.558], [7.242, 4.876, 6.204], [4.385, 8.754, 12.559], [4.346, 1.707, 9.739], [2.3, 10.411, 12.56], [6.336, 0.711, 5.302], [3.253, 6.21, 11.066], [5.541, 4.877, 10.554], [6.229, 2.314, 7.341], [6.271, 6.905, 13.156], [7.704, 4.322, 14.924], [0.662, 1.818, 6.815], [0.393, 9.435, 6.208], [3.767, 2.085, 8.276], [6.037, 2.273, 5.744], [2.039, 2.406, 6.239], [8.977, 3.139, 8.013], [6.831, 1.205, 8.342], [2.17, 0.423, 11.066], [0.237, 0.528, 5.909], [6.647, 10.227, 7.721], [4.456, 2.57, 5.603], [3.451, 2.866, 6.858], [9.904, 9.869, 10.866], [1.895, 8.942, 5.766], [5.272, 3.716, 11.669], [9.952, 2.892, 6.73], [6.951, 3.549, 5.232], [3.434, 4.455, 7.14], [9.718, 8.455, 5.615], [8.378, 7.651, 6.15], [4.11, 2.793, 10.898], [9.064, 2.276, 13.783], [3.227, 8.516, 6.621], [9.62, 0.897, 10.426], [4.658, 4.468, 12.994], [2.606, 8.676, 14.461], [3.613, 6.975, 6.294], [8.726, 2.602, 17.5], [5.57, 7.494, 10.66], [6.135, 9.835, 6.223], [8.814, 6.28, 10.191], [0.512, 7.299, 9.059], [5.13, 3.948, 15.763], [0.296, 9.447, 7.821], [5.799, 5.492, 6.598], [0.926, 4.118, 15.836], [1.141, 9.693, 10.308], [1.447, 0.516, 21.042], [5.282, 9.27, 20.563], [9.403, 7.77, 18.145], [0.078, 0.52, 22.515], [8.644, 5.401, 17.569], [9.284, 2.265, 22.142], [1.446, 7.516, 21.041], [9.284, 9.264, 22.145], [3.57, 3.001, 17.626], [8.806, 4.746, 12.619], [6.454, 2.762, 12.102], [9.78, 9.712, 12.417], [5.327, 7.519, 22.521], [5.626, 5.478, 14.441], [8.139, 0.515, 22.571], [5.201, 5.994, 18.445], [2.559, 2.266, 20.759], [10.521, 5.925, 18.422], [6.536, 0.526, 18.993], [9.335, 0.455, 18.815], [0.079, 7.519, 22.516], [8.138, 4.016, 22.569], [4.031, 9.264, 22.146], [6.695, 7.516, 21.047], [3.929, 6.411, 14.795], [0.031, 5.772, 20.558], [5.423, 10.701, 15.756], [7.807, 2.266, 20.759], [4.758, 8.836, 16.174], [0.875, 5.537, 16.646], [7.936, 7.395, 16.875], [1.446, 4.016, 21.042], [5.394, 9.221, 18.42], [8.138, 7.515, 22.572], [5.327, 0.518, 22.52], [7.808, 5.767, 20.758], [2.5, 4.054, 15.3], [7.367, 3.959, 16.893], [7.809, 9.265, 20.759], [5.327, 4.018, 22.521], [4.031, 5.765, 22.147], [0.812, 4.041, 18.974], [6.137, 4.045, 18.662], [4.032, 2.265, 22.148], [8.132, 0.585, 17.278], [6.545, 7.45, 18.899], [0.032, 9.27, 20.559], [5.281, 5.771, 20.564], [6.328, 1.921, 16.842], [0.078, 4.017, 22.514], [2.886, 4.017, 22.569], [8.713, 7.608, 15.136], [0.704, 2.738, 16.602], [0.13, 2.166, 18.424], [3.605, 5.551, 17.232], [6.696, 0.515, 21.048], [10.491, 4.324, 14.533], [6.301, 6.066, 16.614], [0.49, 7.148, 13.177], [2.887, 0.516, 22.57], [3.196, 7.635, 16.367], [0.031, 2.271, 20.557], [2.56, 9.266, 20.755], [4.382, 0.342, 17.672], [9.283, 5.766, 22.144], [6.695, 4.016, 21.047], [5.28, 2.271, 20.563], [5.108, 2.058, 18.458], [4.036, 7.701, 18.329], [2.886, 7.516, 22.569], [0.284, 9.329, 18.291], [2.559, 5.766, 20.757], [1.499, 8.636, 16.735], [7.194, 0.313, 15.001], [6.999, 9.317, 17.146], [1.22, 7.469, 18.986], [1.356, 0.568, 18.861], [8.763, 6.938, 12.419], [9.753, 10.102, 16.552], [10.652, 8.981, 14.682], [2.284, 5.882, 13.064], [7.589, 0.92, 12.782]]}, "run_times": ["melt and quench of 2 cells with the learned potential PET-MAD, 64 runs (154 atoms): 1,943 to 4,357 s each on 4 vCPUs (AMD EPYC, Intel Xeon).", "r²SCAN relaxation, 128 runs (154 atoms): 103 to 865 s each on 16 vCPUs (AMD EPYC, Intel Xeon).", "HSE06 single point, 4 runs (154 atoms): 361 to 417 s each on 16 vCPUs (AMD EPYC)."]}